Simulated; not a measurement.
{"formula": "CuNb(PO4)2", "space_group": "P2_1/m", "property": "band gap under pressure", "method": {"name": "r²SCAN, from cells of slightly less and more volume with the shape and atoms relaxed, at 0 K", "program": "dft", "known_error": "In our tests of r²SCAN on nine mostly stiff crystals without moments, the gap's dE/d ln V was on average 1.0 eV from the measured one and its dE/dP 7 meV per GPa, though a soft crystal's error per GPa can be many times that."}, "notes": ["The remaining notes are on the crystal's structure and ground state.", "r²SCAN binds monovalent Cu in oxides too weakly against divalent Cu and the metal, by about 0.1 eV for each Cu atom in our test against measurement. So it makes Cu₂O unstable against CuO and Cu, though the real one is stable.", "r²SCAN puts Cu's and Ag's filled d levels too high, so such a compound's gap is typically 0.8 to 1.5 eV too narrow, and can close."], "caution": "Some of these results are doubtful; see the notes after them.", "values": {"gap_slope_with_pressure_meV_per_GPa": 21.7, "gap_slope_with_log_volume_eV": -0.86, "least_direct_gap_slope_with_log_volume_eV": 1.43, "hydrostatic_bulk_modulus_GPa": 39.6}, "structure": {"cell": {"a": 5.084, "b": 6.066, "c": 9.728, "beta": 91.79}, "sites": [["Cu", "2e", 0.0981, 0.25, 0.215], ["Nb", "2e", 0.4228, 0.25, 0.7249], ["P", "2e", 0.5772, 0.25, 0.4063], ["P", "2e", 0.8458, 0.25, 0.9072], ["O", "2e", 0.1212, 0.25, 0.8439], ["O", "2e", 0.2838, 0.25, 0.3878], ["O", "2e", 0.649, 0.25, 0.563], ["O", "2e", 0.8623, 0.25, 0.0594], ["O", "4f", 0.2909, 0.5432, 0.6572], ["O", "4f", 0.3223, 0.5582, 0.1593]], "relaxed_in": "r²SCAN", "starting_structure": "a calculated one from the Alexandria database"}, "ground_state": {"method": "r²SCAN", "program": "dft", "energy_above_hull_meV_per_atom": 81, "band_gap_eV": 0.48, "magnetic_order": "none"}, "notes_on_the_results": {"notes": ["With 2% less and more volume (steps of 0.02 in ln V), and the shape and atoms relaxed, the pressure changes by +0.82 and −0.77 GPa, which is a bulk modulus of 39.6 GPa. Each 1% of volume changes a by 0.31%, b by 0.36% and c by 0.33%, and the angles too.", "The r²SCAN gap changes by +15 meV when squeezed and by −19 meV when stretched, so dE/d ln V is −0.86 eV and dE/dP is 21.7 meV per GPa.", "The least direct gap changes by −28 meV when squeezed and by +29 meV when stretched, so its dE/d ln V is 1.43 eV and its dE/dP is −36.1 meV per GPa.", "A slope of under 1 eV in the volume is within the method's error, so even its sign is unsure."]}, "run_times": {"this_property": ["r²SCAN relaxation in a fixed cell, 7 runs (24 atoms, 120 k-points): from 25 s (5 steps) to 48 s (8 steps) on 16 vCPUs (AMD EPYC), summing to 4.2 min.", "r²SCAN single point with band energies, 3 runs (24 atoms, 72 k-points, bands at 59 k-points): 10 to 15 s each on 16 vCPUs (AMD EPYC), summing to 39 s.", "Together these used 78 vCPU-minutes."]}}